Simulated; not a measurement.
{"formula": "Y2ScRu", "space_group": "Pnma", "property": "relaxed structure and formation energy", "method": {"name": "r²SCAN", "program": "dft", "known_error": "On alloys and other crystals with few anions or none in our tests, it missed measured formation enthalpies by 0.05 eV per atom and volumes by 1.5% on average. Its competing phases and elements may have used any of our builds. Put on one zero, their energies agreed within 0.13 meV per atom in nine of ten, but about one magnetic run in fifty ended in another state."}, "notes": ["A learned potential took the relaxation's first steps, and DFT finished it. No distortion of lower symmetry was looked for, except any that an order of spins or orbitals brings, so the crystal may be unstable against one.", "The hull is built from a list of measured and predicted phases of these elements, in the same method. Most of those were relaxed by a learned potential and then loosely by DFT, which in a few left the potential's cell as it was.", "In our tests the cohesive energies of 22 transition metals missed by 0.4 eV per atom on average, and a compound carries its elements' errors in proportion.", "The states at the Fermi level are averaged over about 0.1 eV.", "The formation energy is relative to hcp Y (ferromagnetic in r²SCAN, unlike the real metal; the moments lower that metal by about 40 meV per Y atom), hcp Sc (ferromagnetic in r²SCAN, unlike the real metal; the moments lower that metal by about 40 meV per Sc atom) and hcp Ru.", "Our list of phases has no other structure of this formula, so none was compared."], "values": {"formation_energy_eV_per_atom": -0.316, "energy_above_hull_meV_per_atom": 21, "cohesive_energy_eV_per_atom": 4.96, "band_gap_eV": 0.0, "states_at_fermi_level_per_eV_per_atom": 0.55, "unenhanced_sommerfeld_coefficient_mJ_per_K2_per_mol_of_atoms": 1.3, "density_g_per_cm3": 5.36, "volume_Å3_per_atom": 25.07, "magnetic_order": "none", "dimensions_of_bonding": 3, "is_polar": false, "nearest_neighbours_Å": {"Sc–Ru": 2.54, "Y–Ru": 2.88}, "neighbours": {"Y": "3 Ru (1 at 2.88, 1 at 2.97 and 1 at 3.09 Å), 6 Y at 3.37 to 3.67 Å and 4 Sc at 3.44 to 3.69 Å", "Sc": "2 Ru at 2.54 and 2.60 Å (138° apart) and 8 Y at 3.44 to 3.69 Å", "Ru": "2 Sc at 2.54 and 2.60 Å (96° apart) and 6 Y (2 at 2.88, 2 at 2.97 and 2 at 3.09 Å)"}, "shortest_distances_of_other_pairs_Å": {"Sc–Sc": 3.82}, "lowest_mixture_of_other_formulas": [{"formula": "Y3Ru", "space_group": "Pnma", "share_of_atoms": 0.5, "formation_energy_eV_per_atom": -0.293, "structure_is_from": "the Materials Project"}, {"formula": "Sc2Ru", "space_group": "I4/mmm", "share_of_atoms": 0.375, "formation_energy_eV_per_atom": -0.506, "structure_is_from": "OQMD"}, {"formula": "Y", "share_of_atoms": 0.125}], "energy_above_that_mixture_meV_per_atom": 21}, "structure": {"cell": {"a": 7.099, "b": 9.05, "c": 6.243}, "sites": [["Y", "8d", 0.1786, 0.0636, 0.1755], ["Sc", "4c", 0.0493, 0.25, 0.6372], ["Ru", "4c", 0.3838, 0.25, 0.4911]], "relaxed_in": "r²SCAN", "before_relaxation": {"source": "a calculated one from the Alexandria database", "space_group": "Pnma", "cell": {"a": 7.115, "b": 9.042, "c": 6.245}, "sites": [["Y", "8d", 0.1791, 0.0622, 0.1741], ["Sc", "4c", 0.0453, 0.25, 0.6342], ["Ru", "4c", 0.3829, 0.25, 0.488]]}}, "notes_on_the_results": {"notes": ["The relaxed crystal is itself among the listed phases, one from Alexandria.", "No lower state came from starting with parallel or opposed spins."]}, "run_times": {"relaxation_and_ground_state": ["The learned potential PET-MAD, first guess at the structure, which DFT may not use (16 atoms): 11 s on 4 vCPUs (AMD EPYC).", "r²SCAN single point, 3 runs (16 atoms): from 15 s (96 k-points, light settings) to 24 s (24 k-points, spin-polarised) on 4 vCPUs, summing to 55 s.", "r²SCAN single point, 9 runs: from 12 s (16 atoms, 90 k-points, spin-polarised, light settings) to 31 s (32 atoms, 48 k-points, spin-polarised, light settings) on 16 vCPUs (AMD EPYC), summing to 3.0 min.", "r²SCAN relaxation (16 atoms, 96 k-points, 6 steps): 18 s on 16 vCPUs (AMD EPYC).", "r²SCAN single point with band energies (16 atoms, 120 k-points, bands at 135 k-points): 19 s on 16 vCPUs (AMD EPYC).", "Together these used 63 vCPU-minutes."]}}